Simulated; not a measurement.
{"formula": "LiNd6O4(BO3)3F2", "space_group": "C2/c", "property": "electric field gradients and quadrupole couplings", "method": {"name": "r²SCAN", "program": "our DFT code", "known_error": "In our tests on 74 crystals, 83 quadrupole couplings of various elements lay typically 10% from the measured ones, and within 25% four times in five, though small ones can be far off."}, "notes": ["The gradients are for atoms at rest. Vzz is the tensor's principal value of largest size. A coupling is the size of eQVzz/h, for the isotope's tabulated quadrupole moment Q (Stone, IAEA, INDC(NDS)-0833, 2021). A site's number counts its element's sites in the structure's order.", "Any hyperfine field from the 4f moments of Nd is left out.", "The remaining notes are on the crystal's structure and ground state.", "Nd is calculated as trivalent, with its 4f electrons held in the core, so their moment and levels are left out. Its PAW file is pslibrary's, regenerated with an added f projector that was set by agreement with VASP.", "The gap in r²SCAN is usually too narrow, but the 4f levels that are left out, above all Pr's and Tb's, can really lie inside a wide gap, and make the real one narrower still."], "caution": "Some of these results are doubtful; see the notes after them.", "structure": {"cell": {"a": 12.135, "b": 6.966, "c": 16.102, "beta": 104.74}, "sites": [["Li", "4e", 0, 0.0729, 0.25], ["Nd", "8f", 0.0485, 0.4275, 0.4007], ["Nd", "8f", 0.1359, 0.1003, 0.6128], ["Nd", "8f", 0.2173, 0.0846, 0.9057], ["B", "4e", 0, 0.7156, 0.25], ["B", "8f", 0.1778, 0.2623, 0.2491], ["O", "4e", 0, 0.5214, 0.25], ["O", "8f", 0.0236, 0.1843, 0.8271], ["O", "8f", 0.0952, 0.1981, 0.1796], ["O", "8f", 0.1047, 0.4216, 0.5595], ["O", "8f", 0.17, 0.2266, 0.3326], ["O", "8f", 0.229, 0.1406, 0.7607], ["O", "8f", 0.2307, 0.4157, 0.9388], ["F", "8f", 0.0682, 0.0861, 0.4566]], "relaxed_in": "r²SCAN", "starting_structure": "a calculated one from the Materials Project"}, "values": {"sites": {"Li": {"Vzz_1e21_V_per_m2": -0.199, "asymmetry": 0.92, "isotope": "7Li", "quadrupole_coupling_size_MHz": 0.192, "highest_NQR_line_MHz": 0.109}, "Nd1": {"Vzz_1e21_V_per_m2": null}, "Nd2": {"Vzz_1e21_V_per_m2": null}, "Nd3": {"Vzz_1e21_V_per_m2": null}, "B1": {"Vzz_1e21_V_per_m2": 2.72, "asymmetry": 0.18, "Vzz_axis": "along a", "isotope": "11B", "quadrupole_coupling_size_MHz": 2.67, "highest_NQR_line_MHz": 1.34}, "B2": {"Vzz_1e21_V_per_m2": 2.75, "asymmetry": 0.14, "Vzz_axis": "at 90° to its shortest bond (to O)", "isotope": "11B", "quadrupole_coupling_size_MHz": 2.69, "highest_NQR_line_MHz": 1.35}, "O1": {"Vzz_1e21_V_per_m2": -4.29, "asymmetry": 0.53, "isotope": "17O", "quadrupole_coupling_size_MHz": 2.65, "highest_NQR_line_MHz": 0.758}, "O2": {"Vzz_1e21_V_per_m2": 4.62, "asymmetry": 0.64, "isotope": "17O", "quadrupole_coupling_size_MHz": 2.86, "highest_NQR_line_MHz": 0.803}, "O3": {"Vzz_1e21_V_per_m2": 4.52, "asymmetry": 0.95, "isotope": "17O", "quadrupole_coupling_size_MHz": 2.8, "highest_NQR_line_MHz": 0.746}, "O4": {"Vzz_1e21_V_per_m2": -0.51, "asymmetry": 0.79, "isotope": "17O", "quadrupole_coupling_size_MHz": 0.316, "highest_NQR_line_MHz": 0.087}, "O5": {"Vzz_1e21_V_per_m2": 4.82, "asymmetry": 0.43, "isotope": "17O", "quadrupole_coupling_size_MHz": 2.98, "highest_NQR_line_MHz": 0.865}, "O6": {"Vzz_1e21_V_per_m2": -4.36, "asymmetry": 0.71, "isotope": "17O", "quadrupole_coupling_size_MHz": 2.7, "highest_NQR_line_MHz": 0.749}, "O7": {"Vzz_1e21_V_per_m2": 0.61, "asymmetry": 0.59, "isotope": "17O", "quadrupole_coupling_size_MHz": 0.377, "highest_NQR_line_MHz": 0.107}, "F": {"Vzz_1e21_V_per_m2": -1.94, "asymmetry": 0.12}}}, "ground_state": {"method": "r²SCAN", "program": "our DFT code", "energy_above_hull_meV_per_atom": 0, "magnetic_order_without_4f_moments": "none"}, "notes_on_the_results": {"notes": ["In 10²¹ V/m², Vzz comes out as +17.0 (asymmetry 0.28) at Nd1, +14.2 (asymmetry 0.09) at Nd2 and +15.8 (asymmetry 0.33) at Nd3. That isn't given as a value, since the 4f electrons are frozen as a round shell, which leaves out their own gradient.", "By Löwdin's projections, B1's p orbital along the axis of Vzz holds 0.54 electrons, and the two across it 0.65 each on average; B2's p orbital along the axis of Vzz holds 0.53 electrons, and the two across it 0.65 each on average. These counts move charge from anions to cations, so they compare only between sites with like neighbours, and to about 0.03 electron. In our tests an imbalance of under 0.2 electron followed the gradient poorly.", "Where the asymmetry is near 1, Vzz's sign and axis say little."]}, "run_times": {"this_property": ["Our DFT code, r²SCAN single point with electric field gradients (50 atoms, 72 k-points): 30 s on 16 vCPUs (AMD EPYC).", "Our DFT code, r²SCAN single point (50 atoms, 72 k-points): 42 s on 16 vCPUs (AMD EPYC).", "Together these used 19 vCPU-minutes."]}}